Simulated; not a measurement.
{"formula": "SrMn2As2", "space_group": "I4/mmm", "property": "magnetocrystalline anisotropy and orbital moments", "method": {"name": "r²SCAN with spin–orbit coupling, in the projected form, by second variation", "program": "dft", "known_error": "On insulators with first-row d³ or high-spin d⁵ ions in our tests, it missed the measured anisotropy by up to 0.35 meV per magnetic atom. On eight of those in the DFT code, second variation missed by up to 0.13 meV, which was half of that crystal's measured value, and gave the wrong sign for one with a tiny anisotropy. r²SCAN has no unique form for spins that can tilt. On 60 random magnets with small cells, in the DFT code but with older PAW data and coarser k-meshes, the spin–orbit part in its multicollinear form, which we trust less, differed from the projected form's by a median of 21%, and had the other sign for 6. In the projected form, second variation came within 10% of self-consistent runs for 56 of the 58 of those that had both."}, "notes": ["In the calculated order, spins are opposed in all of the Mn–Mn pairs at 2.89 Å and in none at 4.08 Å. The real crystal's pattern can be another.", "The anisotropy is for 0 K, and includes the dipolar energy. We haven't tested the orbital moments against measurements.", "The remaining notes are on the crystal's structure and ground state.", "r²SCAN can choose the wrong magnetic order, or give one to a crystal that really has none."], "caution": "Some of these results are doubtful; see the notes after them.", "structure": {"cell": {"a": 4.085, "c": 13.083}, "sites": [["Sr", "2a", 0, 0, 0], ["Mn", "4d", 0, 0.5, 0.25], ["As", "4e", 0, 0, 0.3651]], "relaxed_in": "r²SCAN", "starting_structure": "a calculated one from the Open Quantum Materials Database"}, "values": {"anisotropy_constant_MJ_per_m3": 0.45, "anisotropy_energy_meV_per_magnetic_atom": 0.15, "easy_axis": "c", "direction_is_clear_of_the_known_error": false, "orbital_moments_μB": {"spins along c": {"Mn": 0.017}, "spins along a": {"Mn": 0.015}}}, "ground_state": {"method": "r²SCAN", "program": "dft", "energy_above_hull_meV_per_atom": 0, "magnetic_order": "antiferromagnetic"}, "notes_on_the_results": {"notes": ["Spin–orbit coupling is added to the collinear state by second variation. In r²SCAN the spin moments within atomic spheres are Mn ±3.89 μB. Without spin–orbit coupling, and on a rough k-mesh, the gap is about 0.6 eV.", "The easy axis comes out as c. Spins at right angles to it, along a, cost 0.154 meV per magnetic atom more, so K = 0.45 MJ/m³, to within about 0.01 from the k-points and their smearing. In our tests on insulators semilocal functionals have missed by as much as this K, so which direction is easiest is in some doubt.", "In meV per magnetic atom, the energy along a less that along c is made of +0.083 from spin–orbit coupling in second variation and +0.071 from the dipolar fields between the atoms (without a sample's shape). Half the change in each element's spin–orbit energy is Sr −0.005, Mn +0.055, As +0.033. That splits what two elements cause together equally between them, and would add up to the first part if second order were exact.", "Orbital moments are means over a site's atoms, projected on orthogonalised (Löwdin) atomic orbitals, in second variation, and positive where parallel to the atom's spin.", "The dipolar part is summed over the spin density of the run without spin–orbit coupling. It leaves out each atom's field on itself, taking an atom to be all the points that lie nearest to it. With touching spheres as the atoms, it would be +0.073 meV per magnetic atom, in place of +0.071.", "In its projected form, r²SCAN sees the spin density only along the direction that is being tested, so a tilt of the spins away from that direction has no exchange field.", "The finest k-mesh has 3,969 points, with a smearing of 0.05 eV. The directions are compared by their free energies at that smearing. The PAW data and the cutoff, of 528 eV, are the defaults of the DFT code.", "The remaining notes are on the crystal's structure and ground state.", "Without a U, the gap in r²SCAN of a compound with moments on an open d shell can be several times too narrow."]}, "run_times": {"this_property": ["r²SCAN single point (5 atoms, 147 k-points, spin-polarised): 8 s on 4 vCPUs (Intel Xeon).", "NumPy and SciPy, dipolar sum over the spin density: 2 s on 4 vCPUs (Intel Xeon).", "r²SCAN single point with force-theorem magnetic anisotropy, continued from the converged state, 2 runs (5 atoms, 147 k-points, spin-polarised): 57 s (1,176-point k-mesh for the non-self-consistent bands) and 96 s (3,969-point k-mesh for the non-self-consistent bands) on 4 vCPUs (Intel Xeon).", "Together these used 11 vCPU-minutes."]}}